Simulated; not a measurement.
{"formula": "La2MgTiO6", "space_group": "P2_1/c", "property": "point defect", "of": {"defect": "O vacancy", "site": ["O", "4e", 0.3341, 0.2212, 0.0421]}, "method": {"name": "DD-RSH-CAM supercell at one k-point, with the atoms held where r²SCAN left them after a search in PBEsol, and corrected for its size", "program": "Our DFT code for the hybrid's energies, with VASP 6.6.1 for the search and the defect's orbitals, our DFT code for the band gap and the permittivities, and pydefect 0.10.1 for the correction", "known_error": "Seven anion vacancies' levels were 0.2 eV from measured ones on average. Those checks against measurement, and any on this hybrid's levels in the notes, took its energies from VASP, and weren't repeated with our DFT code's, which are used here."}, "notes": ["The remaining notes are on the crystal's structure and ground state.", "In a wide-gap oxide of Ti, V, Nb, Ta, Mo or W, the gap in r²SCAN is typically 0 to 15% below the measured edge of absorption, by our tests."], "caution": "Some of these results are doubtful; see the notes after them.", "values": {"host_band_gap_eV": 6.23, "stable_charges": [2, 1, 0], "further_charges_may_be_stable": true, "transition_levels": [{"charges": "+2/+1", "above_valence_band_eV": 4.04, "below_conduction_band_eV": 2.2}, {"charges": "+1/0", "above_valence_band_eV": 4.72, "below_conduction_band_eV": 1.51}]}, "structure": {"cell": {"a": 5.559, "b": 5.587, "c": 9.624, "beta": 125.19}, "sites": [["La", "4e", 0.2562, 0.032, 0.7495], ["Mg", "2a", 0, 0, 0], ["Ti", "2d", 0.5, 0, 0.5], ["O", "4e", 0.1795, 0.0172, 0.257], ["O", "4e", 0.2635, 0.7087, 0.0404], ["O", "4e", 0.3341, 0.2212, 0.0421]], "relaxed_in": "r²SCAN", "starting_structure": "a measured one from the Crystallography Open Database"}, "ground_state": {"method": "r²SCAN", "program": "our DFT code", "energy_above_hull_meV_per_atom": 0, "magnetic_order": "none"}, "notes_on_the_results": {"notes": ["Charges from +2 to 0 were calculated, in a supercell of 80 atoms whose images lie 11.1 Å apart. There, at one mean-value k-point, away from Γ, VASP relaxed eight defect structures with PBEsol, and then, with r²SCAN, the best at each charge that the defect held. A relaxation stops, often at its first step in the second functional, once it is predicted to gain under 4 meV more in the first or 8 meV in the second, and that gain is counted. One that runs out of steps may have up to 50 meV left. The size correction (after Kumagai and Oba) uses a static permittivity of 30 to 33 by axis. Of three sites it is on the one that is lowest at a charge of +2, by 0.05 and 0.07 eV in PBEsol. Its other charges were started only there, and on another site its levels may differ.", "VASP then ran DD-RSH-CAM on three of the defect's structures and on the perfect cell, with the atoms held. Those are the states that were stable in r²SCAN or might become so, and the hybrid hasn't tested any other charge. The valence-band top is the perfect cell's highest level, moved by r²SCAN's step from its k-point to the true top, and the gap of 6.2 eV is DD-RSH-CAM's by our DFT code. DD-RSH-CAM's share of exact exchange falls from 100% at short range to 21% at long range, which is the inverse of the crystal's electronic permittivity, and is half way between at 0.3 Å. Where a band edge is made of d levels whose shell isn't full, DD-RSH-CAM's gap can be far too wide: by 1 to 3 eV in the monoxides from MnO to NiO (Liu et al., 2020, J. Phys.: Condens. Matter 32, 015502). In our tests it is 0.7 eV too wide in TiO₂, whose shell is empty, and in LiCoO₂, whose cobalt has no moment, it is 6.5 eV where HSE06 gives 4.2. Our DFT code then ran each of VASP's DD-RSH-CAM supercells again, with its own PAW files, starting from VASP's spins, and sought no other spin. The hybrid's energies and forces, the potentials for its size corrections and the perfect cell's levels are all our DFT code's. VASP's runs give only the shapes and heights of the defect's orbitals, which decide whether a state counts, and the atoms' shares of the spin.", "As the Fermi level rises through the gap, the defect's charge goes from +2 to +1, then 0. (+2/+1) lies 4.04 eV above the valence-band top and 2.20 eV below the conduction-band bottom. (+1/0) lies 4.72 eV above the valence-band top and 1.51 eV below the conduction-band bottom. No negative state was found to be stable in the gap.", "Counting from the valence-band top, the study from r²SCAN's energies, in HSE06's gap of 4.9 eV, has (+2/+1) at 3.36 eV; (+1/0) at 4.00 eV. That puts (+2/+1) 1.58 eV and (+1/0) 0.94 eV below HSE06's conduction-band bottom.", "At a charge of +2, its nearest Ti (at first 1.97 Å away) moves about 0.2 Å outwards, and its nearest Mg (at first 2.07 Å away) moves about 0.15 Å outwards. At a charge of +1, with one unpaired electron and 46% of the atoms' spin on one Ti and one La, its nearest Ti (at first 1.97 Å away) moves about 0.1 Å outwards, and its nearest Mg (at first 2.07 Å away) moves about 0.1 Å outwards. At a charge of 0, its nearest Ti (at first 1.97 Å away) moves about 0.05 Å outwards, and its nearest Mg (at first 2.07 Å away) moves by under 0.05 Å on average.", "At a charge of +2, DD-RSH-CAM leaves a force of 0.7 eV/Å, net of any in the perfect cell, on an atom, so that state might gain up to some tenths of an eV by relaxing.", "No run was made at a negative charge, since the search stops where PBEsol shows no level of the defect's own for more electrons, so such a state isn't ruled out."]}, "run_times": {"this_property": ["Our DFT code, r²SCAN DFPT permittivity and Born charges with their ground state (20 atoms, 36 k-points, further k-points of its own for the field's response): 30 s on 16 vCPUs (AMD EPYC).", "Our DFT code, RPA@r²SCAN dielectric matrix at one q-point with its ground state (20 atoms, 2 k-points, 1,019 empty bands, 150 eV screening cutoff): 25 s on 16 vCPUs (AMD EPYC).", "Our DFT code, DD-RSH-CAM single point (20 atoms, 24 k-points): 81 s on 16 vCPUs (AMD EPYC).", "Our DFT code, DD-RSH-CAM's screened stand-in single point with band energies (20 atoms, 24 k-points, bands at 3 k-points): 1.8 min on 16 vCPUs (AMD EPYC).", "Our DFT code, r²SCAN single point (20 atoms, 36 k-points): 18 s on 4 vCPUs (AMD EPYC).", "Our DFT code, HSE06 single point with band energies (20 atoms, 24 k-points, bands at 3 k-points): 62 s on 16 vCPUs (AMD EPYC).", "Our DFT code, r²SCAN single point with band energies (20 atoms, 72 k-points, bands at 4 k-points): 31 s on 4 vCPUs (AMD EPYC).", "Our DFT code, r²SCAN DFPT Γ-point phonons, permittivity and Born charges with their ground state (20 atoms, 36 k-points, further k-points of its own for the field's response): 52 s on 16 vCPUs (AMD EPYC).", "pydefect, finite-size charge corrections, 11 runs: 2 to 3 s each on 4 vCPUs, summing to 27 s.", "Our DFT code, DD-RSH-CAM single point of a supercell, 4 runs (1 k-point): from 2.9 min (79 atoms) to 5.5 min (79 atoms, spin-polarised) on 4 vCPUs (Intel Xeon), summing to 17 min.", "Its runs, timed or not, include those on the perfect crystal, and the semilocal search for the defect's structures."]}}